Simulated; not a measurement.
{"formula": "TiAuZn4", "space_group": "P6/mmm", "property": "optical response and colour of a metal", "method": {"name": "r²SCAN", "program": "dft", "known_error": "In our tests on 21 metals, its reflectance near 633 nm missed the measured one by 4 percentage points in the median, but by 19 to 28 in copper, TiN and AuAl₂, and in an earlier test by 38 in VN."}, "notes": ["The spectrum is that of independent particles, without local fields or spin–orbit coupling. The free electrons' damping isn't calculated, but taken as 0.1 eV. The transitions between bands are smeared by 0.1 eV, and their lifetimes, which would smooth peaks and dips, are left out.", "A reflectance is a flat surface's at normal incidence, and the colour is that of its mirror reflection in daylight. They and ε are means over polarisations. The film is free-standing and has that mean ε, and the sunlight is AM1.5G. The sphere is far smaller than the wavelength, and a value for a range is a mean over photon energy. The dip is the lowest clear local minimum from 390 to 750 nm, and its place is only rough.", "These are the figures of the magnetic order that is given, and can change much with that order. The plasma energy and colour can be far off if the moments are false.", "The lowest plasmon is taken as the first energy at which ε₁ rises through zero with an ε₂ under 2, or under 5 if that zero is sharp. The strongest peak of energy loss can lie far higher. Over 8 eV ε₁ often grazes zero, so the plasmon can be many eV wide, and another zero could have counted. Its energy hasn't been tested against measurement."], "caution": "The crystal's structure or ground state is in some doubt; see the notes after the results.", "structure": {"cell": {"a": 4.263, "c": 5.708}, "sites": [["Ti", "1a", 0, 0, 0], ["Au", "1b", 0, 0, 0.5], ["Zn", "4h", "1/3", "2/3", 0.2425]], "relaxed_in": "r²SCAN", "starting_structure": "a calculated one from the Alexandria database"}, "values": {"unscreened_plasma_energy_of_free_electrons_eV": 3.74, "polarisation_of_plasmon_and_onset": "along c", "lowest_plasmon_eV": 13.87, "interband_onset_eV": null, "reflectance_percent": {"450 nm": 40, "550 nm": 46, "633 nm": 49, "650 nm": 50}, "permittivity_at_633_nm": {"ε1": 1.2, "ε2": 13}, "dip_in_reflectance": {"wavelength_nm": 460, "reflectance_percent": 40}, "interband_ε2": {"0.5 eV": 73, "0.75 eV": 37, "1 eV": 29, "1.25 eV": 28, "1.5 eV": 23, "2 eV": 13, "3 eV": 16, "5 eV": 10}, "colour_CIELAB": {"L*": 73, "a*": 1, "b*": 5, "C*": 6}, "sunlight_absorbed_by_an_opaque_piece_percent": 44, "daylight_through_a_10_nm_film_percent": 32, "width_of_hyperbolic_range_eV": null, "absorption_of_a_small_sphere_in_water_um2_per_um3": {"400 to 700 nm": 14, "700 to 1350 nm": 5.6}, "mean_interband_ε2_from_800_to_2500_nm": 34}, "ground_state": {"method": "r²SCAN", "program": "dft", "energy_above_hull_meV_per_atom": 30, "magnetic_order": "antiferromagnetic"}, "notes_on_the_results": {"notes": ["The free electrons' plasma energy is 3.74 eV (3.4 across c and 4.4 along c). The plasmon is given for light polarised along c, where the crystal conducts best. That polarisation's ε₁ first rises through zero at 2.46 eV, but with an ε₂ of 8.2 that is too damped to count as a plasmon. The lowest zero that is sharp, or has little loss, is the plasmon at 13.87 eV.", "Up to 8 eV, the mean ε₂ of the transitions between bands has a local peak of 21 at 3.3 eV. For light polarised along c, the ε₂ of the transitions between bands is already over 1 at 0.3 eV, the lowest energy that is looked at, so no onset is given. A clear window, in which it stays under 1 just above the plasmon, is looked for only where the plasmon lies under 5 eV.", "At 633 nm, by axis, ε is 5.3 + 14i across c and −6.9 + 11i along c. Depending on the polarisation, it reflects 44% across c and 60% along c, a contrast of 16 points.", "Between 0.5 and 5 eV, a small sphere of it in water absorbs with its most prominent peak at 2.44 eV, where its cross-section for each volume is 17 μm² per μm³ and ε is −0.43 + 8.4i for the polarisation that absorbs most. By 5 eV that cross-section has risen further, to 45. The sphere's plasmon needs ε₁ near −3.5 and a small ε₂.", "From 1.69 eV to 2.46 eV, ε₁ is negative for one polarisation and positive for another, and that is the widest of several such stretches. But to count as hyperbolic it has to be larger in size than ε₂ in both, and no such range is 0.05 eV wide. Within that stretch it comes nearest at 2.06 eV, where ε is 6.4 + 15i across c and −4.5 + 10i along c.", "The order of its spins splits polarisations that the structure makes alike, so its contrast between polarisations and any hyperbolic range may owe something to that order, and aren't given as values.", "The remaining notes are on the crystal's structure and ground state.", "Only some starts reach its moments, and DFT often gives such a metal moments that the real one lacks, so this one's may not be real."]}, "run_times": {"this_property": ["r²SCAN single point with independent-particle optics (12 atoms, 648 k-points, 147 bands, k·p interpolation between the k-points, spin-polarised): 1.9 min on 16 vCPUs (AMD EPYC)."]}}